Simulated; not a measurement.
{"formula": "CuMn5Br12", "space_group": "C2/m", "property": "electric field gradients and quadrupole couplings", "method": {"name": "r²SCAN+U+rVV10 (U = 1.7 eV on Mn)", "program": "dft", "known_error": "In our tests on 74 crystals, none a known magnet or with a U, 83 quadrupole couplings lay typically 10% from the measured ones, but small ones can be far off, and in four salts with nearly degenerate d orbitals Fe's Mössbauer splittings were mostly 1.6 to 3 times too large."}, "notes": ["The gradients are for atoms at rest. Vzz is the tensor's principal value of largest size. A coupling is the size of eQVzz/h, for the isotope's tabulated quadrupole moment Q (Stone, IAEA, INDC(NDS)-0833, 2021). A site's number counts its element's sites in the structure's order.", "The gradients are those of the magnetic state, whose order, uneven filling of the orbitals or slight distortion can give a site a gradient or an asymmetry that the structure's symmetry forbids. Where it makes a site's atoms differ, the largest is given. An NQR line leaves out the hyperfine field of that order, which would split it.", "The remaining notes are on the crystal's structure and ground state.", "r²SCAN binds monovalent Cu in halides too weakly against divalent Cu and the metal, by 0.3 to 0.5 eV for each Cu atom in our tests against measurement. So it makes the real CuCl, CuBr and CuI unstable, and halides with less Cu too stable.", "r²SCAN+U+rVV10 can choose the wrong magnetic order, or give one to a crystal that really has none."], "caution": "Some of these results are doubtful; see the notes after them.", "values": {"sites": {"Cu": {"Vzz_1e21_V_per_m2": 17.2, "asymmetry": 0.0, "Vzz_axis": "towards a neighbouring Br", "isotope": "63Cu", "quadrupole_coupling_size_MHz": 91.3, "highest_NQR_line_MHz": 45.7}, "Mn1": {"Vzz_1e21_V_per_m2": -0.59, "asymmetry": 0.51, "isotope": "55Mn", "quadrupole_coupling_size_MHz": 4.74, "highest_NQR_line_MHz": 1.36}, "Mn2": {"Vzz_1e21_V_per_m2": -1.61, "asymmetry": 0.16, "isotope": "55Mn", "quadrupole_coupling_size_MHz": 12.8, "highest_NQR_line_MHz": 3.83}, "Mn3": {"Vzz_1e21_V_per_m2": 0.35, "asymmetry": 0.85, "isotope": "55Mn", "quadrupole_coupling_size_MHz": 2.8, "highest_NQR_line_MHz": 0.759}, "Br1": {"Vzz_1e21_V_per_m2": -2.98, "asymmetry": 0.25, "isotope": "79Br", "quadrupole_coupling_size_MHz": 22.2, "highest_NQR_line_MHz": 11.2}, "Br2": {"Vzz_1e21_V_per_m2": 19.5, "asymmetry": 0.21, "isotope": "79Br", "quadrupole_coupling_size_MHz": 146, "highest_NQR_line_MHz": 73.4}, "Br3": {"Vzz_1e21_V_per_m2": -1.99, "asymmetry": 0.43, "isotope": "79Br", "quadrupole_coupling_size_MHz": 14.9, "highest_NQR_line_MHz": 7.65}, "Br4": {"Vzz_1e21_V_per_m2": -3.42, "asymmetry": 0.47, "isotope": "79Br", "quadrupole_coupling_size_MHz": 25.5, "highest_NQR_line_MHz": 13.2}}}, "structure": {"cell": {"a": 6.574, "b": 11.582, "c": 12.618, "beta": 81.1}, "sites": [["Cu", "2a", 0, 0, 0], ["Mn", "2d", 0, 0.5, 0.5], ["Mn", "4g", 0, 0.3278, 0], ["Mn", "4h", 0, 0.1675, 0.5], ["Br", "4i", 0.1298, 0, 0.6219], ["Br", "4i", 0.2718, 0, 0.113], ["Br", "8j", 0.1295, 0.3335, 0.6232], ["Br", "8j", 0.2064, 0.1643, 0.878]], "relaxed_in": "r²SCAN+U+rVV10 (U = 1.7 eV on Mn)", "starting_structure": "a guess, made by putting other elements into another crystal's structure, and relaxing or resizing it with learned potentials"}, "ground_state": {"method": "r²SCAN+U+rVV10", "program": "dft", "energy_above_hull_meV_per_atom": 14, "magnetic_order": "antiferromagnetic"}, "notes_on_the_results": {"notes": ["By Löwdin's projections, Cu's d orbitals hold 9.50 electrons, and dxy + dx²−y² − (dxz + dyz)/2 − dz² is +0.47, with z along the axis of Vzz. These counts move charge from anions to cations, so they compare only between sites with like neighbours, and to about 0.03 electron. A positive imbalance makes Vzz more positive, but uneven p orbitals, which aren't counted, often outweigh it.", "Where the asymmetry is near 1, Vzz's sign and axis say little.", "The remaining notes are on the crystal's structure and ground state.", "The electrons with a U may settle in several states, and this is the lowest that a search found in this cell.", "The crystal has moments on Cu, which has no U, and in our tests on such compounds the gap in r²SCAN+U+rVV10 was typically a third of HSE06's."]}, "run_times": {"this_property": ["r²SCAN+U+rVV10 single point with electric field gradients (36 atoms, 48 k-points, spin-polarised): 2.4 min on 16 vCPUs (Intel Xeon).", "r²SCAN+U+rVV10 single point (36 atoms, 48 k-points, spin-polarised): 52 s on 16 vCPUs (AMD EPYC).", "Together these used 52 vCPU-minutes."]}}